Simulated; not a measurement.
{"material": "P-3m1 PtSe₂(0001) on R-3m AgScO₂(01-12)", "family": "metals on semiconductors and insulators", "design": {"substrate": "AgScO2", "film": "PtSe2", "fit": 1}, "method": "One abrupt interface between two stoichiometric slabs in vacuum, at 0 K, with the film strained to the substrate. Indices are on the axes of each space group's standard setting. Each crystal was relaxed beforehand in r²SCAN+rVV10 in VASP. The learned potential PET-MAD ranked its faces and endings, and with D3 chose the arrangement, and but for magnetic metals and some other magnets set the film's thinning and inner displacements and each slab's far face, which DFT holds as they are. r²SCAN+rVV10 in our DFT code (PAW, 480 eV, dipole correction) relaxed up to 6 Å on each side of the interface, and the same atoms of each slab alone, for up to three pairs of endings. The values are those of the pair with the highest work of separation less the cost of its two cuts, which is the potential's less what the bare slabs gain in DFT. Band edges are those of the unstrained bulk crystals in HSE06, plus any spin–orbit shift from r²SCAN in VASP, lined up by the atoms' potentials in each slab's middle, and followed to the interface along any field there.", "check_against_measurements": {"summary": "The barriers were compared with published measurements on 249 pairs, whatever face was measured and with a pair's two barriers related by its measured gap, and were 0.45 eV off for electrons and 0.53 for holes (root mean square), with the largest misses on wide gaps. Their differences between two substrates under one metal beat predicting none, though for electrons only narrowly without the gaps of over 5 eV, but those between two metals on one substrate didn't: they were 0.44 eV off against 0.38, though 70% of those measured at 0.2 eV or more had the right sign. The works were compared with those of 62 pairs, mostly from liquid drops on ceramics or glass and then raised by 28% (the median by which the solid metals' calculated surface energies exceed their liquids' measured surface tensions), and were 0.76 J/m² too high on average, most of all on nitrides, SiC and diamond, and their differences were worse than predicting none (1.04 against 0.54 J/m²). The dipole is unchecked. Where two metals' barriers were calculated to differ by 0.65 eV or more, the measured difference was typically a third of that, so a ranking of metals is the calculation's, and may not hold in real contacts. The 25 electron barriers that were calculated at 0.6 eV or less, with 1.5 eV or more for holes, were 0.5 eV too low on average. About a fifth of the library was added after this comparison: most of its magnets, ordered alloys and semimetals, every crystal of over 24 atoms, and those with Pr, Nd or a noble gas. Eleven electron barriers with those metals, seven of them Cr's, were then 0.77 eV off, or 0.43 without Cr on BN, which was 2.2 eV too low. Three more were stopped unfinished.", "properties": {"electron barrier": {"bar": "missed, with an error in a change of substrate of 0.63 eV, against a bar of 0.40 and 1.31 for predicting no change", "least_change_taken_as_resolved": "0.65 eV"}, "hole barrier": {"bar": "missed, with an error in a change of substrate of 0.80 eV, against a bar of 0.40 and 1.71 for predicting no change", "least_change_taken_as_resolved": "0.8 eV"}}, "failed": {"a barrier's change between two metals on one substrate": "an error of 0.44 eV, against a bar of 0.40 and 0.38 for predicting no change", "work of separation": "an error in a change of 1.04 J/m², against a bar of 0.45 and 0.54 for predicting no change"}}, "known_limit": "Against measurements of liquid metals on crystals with a gap, this method's works of separation did worse than predicting no change. They are those of ideal, clean faces, and can be many times the measured ones, above all on diamond, SiC and nitrides. Our DFT code often warns that a k-mesh, which is shifted off Γ, lacks the crystal's symmetry. For 107 bulk crystals with that warning, the HSE06 gaps were within 0.1 eV of VASP's. Its effect on the slabs is untested.", "warnings": ["Nothing tests how far the two crystals would react in time, or whether this interface could be grown. Other faces, endings or oxygen contents can give very different values."], "caution": "Some of these results are doubtful; see the notes after them.", "substrate": {"formula": "AgScO2", "space_group": "R-3m", "lattice_lengths_A": [3.199, 3.199, 18.572], "face": "(01-12)", "cells_in_the_ending": 1, "outer_planes_before_relaxing": "O, AgSc at 0.6 Å, O at 1.2 Å, O at 2.7 Å", "on_the_relaxed_bare_face": "each element's outermost atom lies at a depth of 0.0 Å for O, 0.6 Å for Sc and 0.6 Å for Ag", "hse06_gap_eV": 3.52, "r2scan_rvv10_gap_without_spin_orbit_coupling_eV": 2.52, "spin_orbit_coupling_included": true, "bare_ionisation_energy_eV": 6.1, "bare_electron_affinity_eV": 2.58}, "film": {"formula": "PtSe2", "space_group": "P-3m1", "lattice_lengths_A": [3.73, 3.73, 5.346], "face": "(0001)", "cells_in_the_ending": 1, "outer_planes_before_relaxing": "Se, Pt at 1.3 Å, Se at 2.6 Å", "on_the_relaxed_bare_face": "each element's outermost atom lies at a depth of 0.0 Å for Se and 1.3 Å for Pt", "note": "The lattice lengths are the unstrained crystal's, and the bare levels the strained film's.", "bare_work_function_eV": 4.94}, "fit": "7 cells of PtSe₂(0001) on 4 of AgScO₂(01-12), with [1-100] along [2-1-10], in 82.7 Å² and 175 atoms; the film is strained by −1.0% and −1.0% in the plane and +1.7% along its normal", "values": {"electron_barrier_eV": 2.19, "hole_barrier_eV": 1.33, "work_of_separation_J_per_m2": 0.52, "shortest_distance_across_A": 2.93, "interface_dipole_eV": 0.17}, "standard_errors": {"electron_barrier_eV": 0.21, "hole_barrier_eV": 0.21, "interface_dipole_eV": 0.21}, "definitions": {"electron_barrier_eV": "The substrate's conduction edge less the Fermi level.", "hole_barrier_eV": "The Fermi level less the substrate's valence edge.", "work_of_separation_J_per_m2": "The energy to part the interface into two relaxed slabs, with the film still strained.", "shortest_distance_across_A": "The shortest distance between an atom of the substrate and one of the film.", "interface_dipole_eV": "How far joining raises the film's levels against the substrate's, from where a common vacuum level puts them.", "standard_errors": "Rough allowances for tied endings, a field in a slab, charge in r²SCAN's bands or a semimetal's gap on the k-mesh. They aren't statistical, and leave out the method's own error."}, "search": ["the learned potential PET-MAD, with D3's dispersion, relaxed 32 placings, and has a work of separation of 0.61 J/m² for this one", "AgScO₂ ends, before relaxing and in one cell of its face, in O, AgSc at 0.6 Å, O at 1.2 Å, O at 2.7 Å", "PtSe₂ ends, before relaxing and in one cell of its face, in Se, Pt at 1.3 Å, Se at 2.6 Å"], "other_endings": [], "bonding": "shortest distance across 2.93 Å (Se–O, the film's atom first); contacts within 1.17 times their covalent radii and 0.7 Å of both atoms' shortest: Se–Sc 4.8 per nm² at 3.00–3.28 Å", "structure": {"cell_A": [[-6.399, 0.0, 0.0], [-3.199, -12.921, 0.0], [0.0, 0.0, 46.08]], "symbols": "O Ag Sc O O Ag Sc O O Ag Sc O O Ag Sc O O Ag Sc O O Ag Sc O O Ag Sc O O Ag Sc O O Ag Sc O O Ag Sc O O Ag Sc O O Ag Sc O O Ag Sc O O Ag Sc O O Ag Sc O O Ag Sc O O Ag Sc O O Ag Sc O O Ag Sc O O Ag Sc O O Ag Sc O O Ag Sc O O Ag Sc O O Ag Sc O O Ag Sc O O Ag Sc O O Ag Sc O O Ag Sc O Se Pt Se Se Pt Se Se Pt Se Se Pt Se Se Pt Se Se Pt Se Se Pt Se Se Pt Se Se Pt Se Se Pt Se Se Pt Se Se Pt Se Se Pt Se Se Pt Se Se Pt Se Se Pt Se Se Pt Se Se Pt Se Se Pt Se Se Pt Se Se Pt Se", "substrate_atoms": 112, "positions_from_the_learned_potential_A": [[-3.2, -2.84, 6.74], [-3.2, -4.81, 7.32], [-4.8, -1.78, 7.33], [-3.2, -0.38, 7.77], [-4.8, -1.99, 9.35], [-4.8, -3.97, 9.93], [-3.2, -0.7, 9.85], [-4.8, -5.96, 10.46], [-3.2, -1.19, 11.92], [-3.2, -3.17, 12.51], [-4.8, -6.4, 12.51], [-3.2, -5.15, 13.1], [-4.8, -0.4, 14.58], [-4.8, -2.38, 15.17], [-3.2, -5.61, 15.17], [-4.8, -4.36, 15.76], [-6.4, -6.06, 17.23], [-3.2, -1.58, 17.82], [-4.8, -4.81, 17.82], [-3.2, -3.56, 18.41], [-4.8, -5.25, 19.87], [-4.8, -0.77, 20.44], [-3.2, -4.03, 20.48], [-4.8, -2.76, 20.99], [-6.39, -4.37, 22.56], [-6.4, -6.38, 23.05], [-4.8, -2.99, 23.01], [-3.19, -1.89, 23.5], [-6.4, -2.84, 6.74], [-6.4, -4.81, 7.32], [-1.6, -1.78, 7.33], [-6.4, -0.38, 7.77], [-1.6, -1.99, 9.35], [-1.6, -3.97, 9.93], [-6.4, -0.7, 9.85], [-1.6, -5.96, 10.46], [-6.4, -1.19, 11.92], [-6.4, -3.17, 12.51], [-1.6, -6.4, 12.51], [-6.4, -5.15, 13.1], [-1.6, -0.4, 14.58], [-1.6, -2.38, 15.17], [-6.4, -5.61, 15.17], [-1.6, -4.36, 15.76], [-3.2, -6.06, 17.23], [-6.4, -1.58, 17.82], [-1.6, -4.81, 17.82], [-6.4, -3.56, 18.41], [-1.6, -5.26, 19.87], [-1.6, -0.78, 20.42], [-6.4, -4.04, 20.48], [-1.6, -2.77, 20.99], [-3.21, -4.36, 22.56], [-3.19, -6.36, 23.04], [-1.6, -3.02, 23.03], [-6.41, -1.9, 23.57], [-3.2, -9.3, 6.74], [-3.2, -11.27, 7.32], [-4.8, -8.24, 7.33], [-3.2, -6.84, 7.77], [-4.8, -8.45, 9.35], [-4.8, -10.43, 9.93], [-3.2, -7.16, 9.85], [-4.8, -12.42, 10.46], [-3.2, -7.65, 11.92], [-3.2, -9.63, 12.51], [-4.8, -12.86, 12.51], [-3.2, -11.61, 13.1], [-4.8, -6.86, 14.58], [-4.8, -8.84, 15.17], [-3.2, -12.07, 15.17], [-4.8, -10.82, 15.76], [-6.4, -12.52, 17.23], [-3.2, -8.04, 17.82], [-4.8, -11.28, 17.82], [-3.2, -10.03, 18.41], [-4.8, -11.72, 19.87], [-4.79, -7.23, 20.42], [-3.2, -10.5, 20.48], [-4.8, -9.22, 20.98], [-6.38, -10.82, 22.55], [-6.39, -12.83, 23.02], [-4.8, -9.43, 23.01], [-3.18, -8.35, 23.51], [-6.4, -9.3, 6.74], [-6.4, -11.27, 7.32], [-8.0, -8.24, 7.33], [-6.4, -6.84, 7.77], [-8.0, -8.45, 9.35], [-8.0, -10.43, 9.93], [-6.4, -7.16, 9.85], [-8.0, -12.42, 10.46], [-6.4, -7.65, 11.92], [-6.4, -9.63, 12.51], [-8.0, -12.86, 12.51], [-6.4, -11.61, 13.1], [-8.0, -6.86, 14.58], [-8.0, -8.84, 15.17], [-6.4, -12.07, 15.17], [-8.0, -10.82, 15.76], [-3.2, -12.52, 17.23], [-6.4, -8.04, 17.82], [-8.0, -11.28, 17.82], [-6.4, -10.03, 18.41], [-8.0, -11.71, 19.87], [-8.0, -7.24, 20.44], [-6.4, -10.49, 20.48], [-8.0, -9.23, 21.01], [-3.22, -10.83, 22.56], [-3.21, -12.83, 23.07], [-8.0, -9.5, 23.04], [-6.42, -8.37, 23.55], [-3.66, -7.22, 39.34], [-2.59, -5.37, 38.01], [-4.73, -5.37, 36.7], [-3.66, -7.22, 33.97], [-2.6, -5.37, 32.65], [-4.73, -5.37, 31.33], [-3.66, -7.22, 28.59], [-2.61, -5.38, 27.28], [-4.73, -5.36, 25.93], [-6.86, -9.07, 39.34], [-5.79, -7.22, 38.01], [-7.93, -7.22, 36.7], [-6.86, -9.06, 33.97], [-5.8, -7.22, 32.65], [-7.93, -7.22, 31.33], [-6.86, -9.05, 28.59], [-5.81, -7.21, 27.26], [-7.94, -7.2, 25.96], [-6.86, -12.76, 39.34], [-5.79, -10.91, 38.01], [-7.93, -10.91, 36.7], [-6.86, -12.75, 33.97], [-5.8, -10.91, 32.65], [-7.93, -10.91, 31.33], [-6.88, -12.77, 28.58], [-5.8, -10.91, 27.28], [-7.93, -10.89, 25.93], [-3.66, -10.91, 39.34], [-2.59, -9.06, 38.01], [-4.73, -9.07, 36.7], [-3.66, -10.91, 33.97], [-2.6, -9.06, 32.65], [-4.73, -9.06, 31.33], [-3.68, -10.92, 28.59], [-2.59, -9.07, 27.28], [-4.72, -9.09, 26.0], [-3.66, -3.53, 39.34], [-2.59, -1.68, 38.01], [-4.73, -1.68, 36.7], [-3.66, -3.52, 33.97], [-2.6, -1.68, 32.65], [-4.73, -1.68, 31.33], [-3.68, -3.52, 28.6], [-2.6, -1.68, 27.29], [-4.71, -1.68, 25.99], [-0.46, -1.68, 39.34], [-8.99, -12.76, 38.01], [-4.73, -12.76, 36.7], [-0.46, -1.68, 33.97], [-9.0, -12.75, 32.65], [-4.73, -12.75, 31.33], [-0.44, -1.67, 28.58], [-9.01, -12.75, 27.25], [-4.75, -12.75, 25.93], [-6.86, -5.37, 39.34], [-5.79, -3.53, 38.01], [-1.53, -3.53, 36.7], [-6.86, -5.37, 33.97], [-5.8, -3.52, 32.65], [-1.53, -3.52, 31.33], [-6.87, -5.39, 28.58], [-5.79, -3.52, 27.28], [-1.54, -3.54, 25.98]], "relaxed_positions_A": [[-3.2, -2.84, 6.74], [-3.2, -4.81, 7.32], [-4.8, -1.78, 7.33], [-3.2, -0.38, 7.77], [-4.8, -1.99, 9.35], [-4.8, -3.97, 9.93], [-3.2, -0.7, 9.85], [-4.8, -5.96, 10.46], [-3.2, -1.19, 11.92], [-3.2, -3.17, 12.51], [-4.8, -6.4, 12.51], [-3.2, -5.15, 13.1], [-4.8, -0.4, 14.58], [-4.8, -2.38, 15.17], [-3.2, -5.61, 15.17], [-4.8, -4.36, 15.76], [-6.4, -6.06, 17.23], [-3.2, -1.58, 17.82], [-4.8, -4.81, 17.82], [-3.2, -3.56, 18.41], [-4.8, -5.26, 19.88], [-4.8, -0.78, 20.43], [-3.2, -4.04, 20.48], [-4.8, -2.76, 20.99], [-6.39, -4.38, 22.56], [-6.4, -6.39, 23.03], [-4.8, -3.0, 23.0], [-3.19, -1.9, 23.51], [-6.4, -2.84, 6.74], [-6.4, -4.81, 7.32], [-1.6, -1.78, 7.33], [-6.4, -0.38, 7.77], [-1.6, -1.99, 9.35], [-1.6, -3.97, 9.93], [-6.4, -0.7, 9.85], [-1.6, -5.96, 10.46], [-6.4, -1.19, 11.92], [-6.4, -3.17, 12.51], [-1.6, -6.4, 12.51], [-6.4, -5.15, 13.1], [-1.6, -0.4, 14.58], [-1.6, -2.38, 15.17], [-6.4, -5.61, 15.17], [-1.6, -4.36, 15.76], [-3.2, -6.06, 17.23], [-6.4, -1.58, 17.82], [-1.6, -4.81, 17.82], [-6.4, -3.56, 18.41], [-1.6, -5.27, 19.88], [-1.6, -0.79, 20.43], [-6.4, -4.05, 20.48], [-1.6, -2.77, 21.0], [-3.21, -4.38, 22.56], [-3.2, -6.38, 23.02], [-1.6, -3.03, 23.03], [-6.41, -1.91, 23.57], [-3.2, -9.3, 6.74], [-3.2, -11.27, 7.32], [-4.8, -8.24, 7.33], [-3.2, -6.84, 7.77], [-4.8, -8.45, 9.35], [-4.8, -10.43, 9.93], [-3.2, -7.16, 9.85], [-4.8, -12.42, 10.46], [-3.2, -7.65, 11.92], [-3.2, -9.63, 12.51], [-4.8, -12.86, 12.51], [-3.2, -11.61, 13.1], [-4.8, -6.86, 14.58], [-4.8, -8.84, 15.17], [-3.2, -12.07, 15.17], [-4.8, -10.82, 15.76], [-6.4, -12.52, 17.23], [-3.2, -8.04, 17.82], [-4.8, -11.28, 17.82], [-3.2, -10.03, 18.41], [-4.8, -11.72, 19.88], [-4.8, -7.24, 20.42], [-3.2, -10.51, 20.48], [-4.8, -9.22, 20.99], [-6.38, -10.84, 22.56], [-6.39, -12.84, 23.02], [-4.8, -9.45, 23.01], [-3.18, -8.36, 23.53], [-6.4, -9.3, 6.74], [-6.4, -11.27, 7.32], [-8.0, -8.24, 7.33], [-6.4, -6.84, 7.77], [-8.0, -8.45, 9.35], [-8.0, -10.43, 9.93], [-6.4, -7.16, 9.85], [-8.0, -12.42, 10.46], [-6.4, -7.65, 11.92], [-6.4, -9.63, 12.51], [-8.0, -12.86, 12.51], [-6.4, -11.61, 13.1], [-8.0, -6.86, 14.58], [-8.0, -8.84, 15.17], [-6.4, -12.07, 15.17], [-8.0, -10.82, 15.76], [-3.2, -12.52, 17.23], [-6.4, -8.04, 17.82], [-8.0, -11.28, 17.82], [-6.4, -10.03, 18.41], [-8.0, -11.72, 19.88], [-8.0, -7.25, 20.44], [-6.4, -10.5, 20.48], [-8.0, -9.24, 21.01], [-3.22, -10.84, 22.56], [-3.21, -12.85, 23.03], [-8.0, -9.51, 23.03], [-6.42, -8.37, 23.56], [-3.66, -7.22, 39.38], [-2.59, -5.38, 38.05], [-4.73, -5.38, 36.74], [-3.66, -7.22, 34.01], [-2.6, -5.37, 32.69], [-4.73, -5.37, 31.37], [-3.67, -7.22, 28.6], [-2.6, -5.38, 27.3], [-4.73, -5.36, 25.93], [-6.86, -9.07, 39.38], [-5.79, -7.22, 38.05], [-7.93, -7.22, 36.74], [-6.86, -9.06, 34.01], [-5.8, -7.22, 32.69], [-7.93, -7.22, 31.37], [-6.86, -9.04, 28.6], [-5.81, -7.22, 27.26], [-7.94, -7.2, 25.95], [-6.86, -12.76, 39.38], [-5.79, -10.91, 38.05], [-7.93, -10.91, 36.74], [-6.86, -12.76, 34.01], [-5.8, -10.91, 32.69], [-7.93, -10.91, 31.37], [-6.88, -12.77, 28.6], [-5.8, -10.91, 27.3], [-7.93, -10.89, 25.94], [-3.66, -10.91, 39.38], [-2.59, -9.07, 38.05], [-4.73, -9.07, 36.74], [-3.66, -10.91, 34.01], [-2.6, -9.06, 32.69], [-4.73, -9.06, 31.37], [-3.68, -10.91, 28.6], [-2.6, -9.06, 27.29], [-4.72, -9.1, 25.99], [-3.66, -3.53, 39.38], [-2.59, -1.68, 38.05], [-4.73, -1.69, 36.74], [-3.66, -3.53, 34.01], [-2.6, -1.68, 32.69], [-4.73, -1.68, 31.37], [-3.68, -3.52, 28.61], [-2.61, -1.68, 27.3], [-4.72, -1.68, 25.99], [-0.46, -1.68, 39.38], [-8.99, -12.76, 38.05], [-4.73, -12.76, 36.74], [-0.46, -1.68, 34.01], [-9.0, -12.76, 32.69], [-4.73, -12.76, 31.37], [-0.45, -1.66, 28.6], [-9.01, -12.76, 27.27], [-4.75, -12.75, 25.94], [-6.86, -5.38, 39.38], [-5.79, -3.53, 38.05], [-1.53, -3.53, 36.74], [-6.86, -5.37, 34.01], [-5.8, -3.53, 32.69], [-1.53, -3.53, 31.37], [-6.87, -5.39, 28.59], [-5.8, -3.53, 27.3], [-1.54, -3.54, 25.98]], "largest_force_eV_per_A": 0.055}, "notes_on_the_results": {"warnings": ["PtSe₂ has few states at its Fermi level, which its faces, strain or doping can therefore move, and it's calculated without spin–orbit coupling. On this k-mesh its slab shows a gap of 0.43 eV, within which that level is unsure, and the standard errors allow half of it.", "The calculated cell of PtSe₂ differs in shape from its measured one by over 5%, so the fit and the strains may not be the real crystal's."]}, "run_times": ["structure search with the learned potential PET-MAD and D3 (175 atoms): 222 s on 16 vCPUs (AMD EPYC).", "r²SCAN+rVV10 potentials and edges of a bulk crystal in our DFT code (4 atoms): 5 s on 16 vCPUs (AMD EPYC).", "HSE06 band edges of a bulk crystal in our DFT code (4 atoms): 9 s on 16 vCPUs (AMD EPYC).", "r²SCAN+rVV10 relaxation of a slab in our DFT code, 3 runs (63 to 175 atoms): 53 to 786 s each on 16 vCPUs (AMD EPYC, Intel Xeon).", "r²SCAN+rVV10 single point of a slab in our DFT code, 2 runs (112 to 175 atoms): 181 to 985 s each on 60 vCPUs (Intel Xeon).", "r²SCAN+rVV10 single point of a slab in our DFT code (63 atoms): 237 s on 16 vCPUs (AMD EPYC)."]}